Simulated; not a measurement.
{"material": "amorphous SiO₂/largely crystalline HfO₂ with an oxide layer of Be", "family": "dipole layers between amorphous silica and largely crystalline hafnia", "design": {"dopant": "Be", "codopant": null, "share": 50}, "added_cations_1e14_per_cm2": {"Be": 7.26}, "method": "Learned potentials made this structure. NEP89 quenched the two films, and PET-MAD relaxed them, and then, with every mass set to 25 u, melted the middle of the stack at 5000 K, held it at 3200 K for 4.5 ps, cooled it to 1400 K in 9 ps and then to 100 K, and relaxed it. r²SCAN at 500 eV (PAW, Γ point, dipole correction) then relaxed it for up to 12 steps, towards 0.12 eV/Å. Atoms tagged 0 stayed where the potentials put them, and those tagged 2 moved as one body. The undoped stacks' and crystalline oxides' values were calculated beforehand in the DFT code, with the same PAW files. A threshold shift is the vacuum step of a blank, which is the same stack with a layer of HfO₂, less this stack's.", "check_against_measurements": "This method missed its check: for six elements, differences between mean shifts were 0.32 V off, where 0.25 was allowed and predicting no change gives 0.44. That supports a large change's direction, and not its size. The other quantities are unchecked. No measured shift was compared for Be.", "limits": "There is no silicon channel, gate metal or fixed charge, and the layer was put at the interface by hand. The potentials have no explicit long-range electrostatics. PET-MAD's energies favour large dipoles more than r²SCAN's do, so it probably exaggerates differences between layers. The slab's free faces can set its gap. The melt's height is fixed by an assumed volume for each oxide, which the added thickness mostly repeats.", "note": "This is one small glass. Its step scatters from glass to glass by 0.6 to 1.2 V, depending on the layer, so only the mean of many is a prediction. A state's shares are as the DFT code divides it among the atoms, and another division would give other shares.", "zero_of_the_shifts": "The blank only adds HfO₂ to HfO₂, which should shift nothing, yet its vacuum step lies 0.26 ± 0.05 V from that of the stack with no layer, for an unknown cause. So the zero of these shifts is unsure by about that much, and those from the blank were mostly more negative than the measured ones.", "threshold_shift_of_all_cells_V": {"mean": 0.151, "standard_error": 0.078, "cells": 127, "mean_from_the_stack_with_no_layer": 0.411}, "r2SCAN": {"vacuum_step_hafnia_less_silica_eV": -1.314, "slab_gap_eV": 4.359, "highest_filled_state_shares": {"O": 0.94, "Si": 0.0, "Hf": 0.04, "Be": 0.01}, "lowest_empty_state_shares": {"O": 0.38, "Si": 0.0, "Hf": 0.61, "Be": 0.0}, "threshold_shift_V": 0.038, "largest_force_left_eV_per_angstrom": 0.556, "dopants": {"Be": {"effective_coordination_number": 3.15, "oxygen_bond_angstrom": 1.58, "share_of_its_oxygens_on_Si": 0.58, "share_of_its_oxygens_on_Hf": 0.47}}, "Si_O_Si_bridges": 39, "oxygens_on_one_Si": 18, "O_O_bonds": 0}, "structure_from_the_learned_potentials": {"cell_angstrom": [10.5, 10.5, 28.0], "elements": "O O O O O O Si O Si Si Si O O O O O Si Si Si O O O O O O Si Si Si O O O Si O O O O Si O O O O Si O O O O Si Si O O Si Si O O Si O O O O O Si Si Si Si O O O Si O O O Si O O Hf O O Hf Hf Hf O O O Hf O O O O Hf O O O Hf O O Hf O O O O Hf O Hf O O Hf O O O O O O Hf Hf Hf O Hf Hf O O O Hf Hf O Hf O O O Hf O Hf O O O O O O O O Hf Hf O O Hf Be O Be Be Be Be O O O O Be O O Be Be O", "tags": "0100011001001011101011011001110111101000011011110111000011000001101010102222111211211221221221212221112212222111221111111222111212112121212222111111111111111111", "positions_angstrom": [[2.609, 7.785, 8.446], [7.602, 7.126, 12.686], [5.663, 5.964, 8.663], [4.306, 8.141, 6.497], [8.296, 1.01, 6.334], [9.392, 8.875, 11.964], [5.167, 4.156, 13.65], [8.242, 5.737, 7.658], [5.286, 4.387, 8.596], [8.337, 3.469, 11.163], [10.488, 8.053, 6.611], [6.395, 3.799, 7.587], [0.79, 8.574, 15.163], [2.153, 3.563, 5.877], [5.136, 3.678, 10.023], [1.236, 9.831, 9.646], [0.68, 5.665, 11.727], [8.825, 5.439, 6.171], [1.272, 8.22, 9.272], [3.838, 4.085, 7.934], [5.115, 0.996, 10.515], [0.884, 6.898, 12.972], [0.274, 1.742, 6.167], [7.282, 2.32, 10.746], [6.145, 0.517, 14.912], [6.728, 1.001, 6.664], [0.624, 3.317, 6.412], [5.097, 9.716, 14.846], [7.719, 7.019, 9.94], [9.677, 0.618, 10.858], [6.477, 1.127, 8.292], [5.969, 0.092, 9.445], [8.753, 3.126, 12.719], [7.271, 9.921, 10.225], [5.444, 2.838, 12.485], [6.797, 8.0, 7.682], [0.565, 3.573, 9.581], [1.538, 8.068, 6.094], [9.853, 0.628, 8.362], [2.889, 5.972, 6.422], [6.051, 10.086, 6.24], [1.741, 7.862, 14.045], [1.122, 2.047, 9.85], [4.785, 4.361, 5.518], [4.689, 9.645, 16.491], [1.242, 4.854, 10.348], [9.853, 8.827, 15.826], [0.282, 0.658, 9.682], [9.567, 6.902, 5.873], [9.51, 3.54, 10.087], [8.464, 10.182, 11.376], [8.05, 6.297, 11.346], [9.976, 4.324, 5.842], [4.895, 9.647, 8.562], [7.15, 6.618, 8.475], [6.222, 2.207, 5.68], [1.765, 9.097, 12.91], [1.097, 7.492, 10.709], [7.487, 4.775, 5.408], [0.604, 3.731, 7.966], [3.409, 4.463, 6.4], [5.507, 8.925, 7.244], [6.265, 3.812, 5.967], [5.667, 2.469, 10.914], [3.779, 10.084, 14.075], [0.049, 7.833, 8.263], [5.548, 1.638, 17.429], [2.859, 7.511, 6.862], [7.413, 4.808, 11.228], [9.984, 9.557, 6.262], [7.735, 0.309, 12.657], [9.77, 0.587, 6.755], [8.833, 3.491, 20.578], [1.84, 8.742, 20.584], [7.084, 10.155, 21.063], [3.584, 1.096, 22.592], [0.133, 4.625, 18.969], [3.559, 0.81, 17.161], [1.774, 3.566, 18.342], [5.335, 2.243, 22.166], [10.494, 9.798, 18.96], [0.772, 4.369, 12.765], [3.589, 8.787, 22.543], [7.282, 0.72, 16.826], [6.296, 3.52, 14.619], [1.837, 6.02, 20.775], [7.086, 6.346, 22.587], [8.71, 8.598, 14.668], [7.085, 4.905, 21.061], [1.836, 3.492, 20.58], [1.702, 10.42, 17.252], [5.338, 3.489, 20.579], [3.585, 10.155, 21.066], [7.291, 7.225, 18.522], [8.835, 8.74, 20.581], [6.873, 5.704, 17.09], [0.087, 6.346, 22.589], [5.334, 0.768, 20.777], [7.086, 1.097, 22.587], [8.253, 1.932, 15.443], [1.96, 3.003, 14.452], [2.099, 4.494, 16.595], [8.834, 2.243, 22.163], [3.587, 3.538, 22.537], [5.166, 4.604, 16.862], [1.838, 7.491, 22.167], [1.836, 0.77, 20.776], [0.085, 1.098, 22.59], [3.587, 6.344, 22.588], [0.262, 2.165, 17.948], [2.825, 2.007, 15.898], [3.546, 4.701, 18.938], [0.086, 10.156, 21.066], [3.586, 4.905, 21.061], [8.652, 8.726, 18.441], [9.561, 10.264, 16.632], [5.098, 3.393, 18.47], [3.392, 6.013, 16.514], [7.021, 4.388, 18.863], [3.692, 9.688, 18.861], [3.339, 2.181, 18.614], [5.336, 7.492, 22.163], [1.836, 2.242, 22.165], [0.085, 8.788, 22.541], [5.544, 8.651, 18.23], [2.338, 7.206, 17.675], [8.535, 4.286, 16.722], [8.835, 0.767, 20.775], [1.841, 8.862, 18.488], [5.334, 8.74, 20.578], [7.153, 1.895, 13.791], [7.053, 9.974, 18.93], [5.336, 6.017, 20.773], [8.163, 1.702, 18.222], [7.083, 8.788, 22.537], [9.612, 5.962, 11.481], [7.086, 3.539, 22.539], [9.738, 7.772, 17.064], [0.083, 3.539, 22.536], [0.085, 4.907, 21.062], [8.836, 7.492, 22.166], [8.836, 6.019, 20.775], [5.084, 7.005, 17.291], [9.012, 3.411, 18.479], [9.105, 3.258, 15.674], [1.915, 1.42, 13.373], [8.595, 8.238, 13.16], [0.629, 8.353, 11.969], [2.474, 0.007, 13.39], [0.228, 0.553, 17.599], [2.882, 7.05, 14.827], [7.189, 9.076, 16.747], [5.968, 8.434, 14.393], [10.388, 3.321, 14.837], [10.061, 3.67, 13.388], [7.155, 6.584, 15.356], [5.501, 5.664, 13.304], [6.41, 6.756, 13.866], [7.24, 8.19, 15.378], [3.616, 4.034, 14.04]]}, "structure_after_r2SCAN": {"cell_angstrom": [10.5, 10.5, 28.0], "elements": "O O O O O O Si O Si Si Si O O O O O Si Si Si O O O O O O Si Si Si O O O Si O O O O Si O O O O Si O O O O Si Si O O Si Si O O Si O O O O O Si Si Si Si O O O Si O O O Si O O Hf O O Hf Hf Hf O O O Hf O O O O Hf O O O Hf O O Hf O O O O Hf O Hf O O Hf O O O O O O Hf Hf Hf O Hf Hf O O O Hf Hf O Hf O O O Hf O Hf O O O O O O O O Hf Hf O O Hf Be O Be Be Be Be O O O O Be O O Be Be O", "tags": "0100011001001011101011011001110111101000011011110111000011000001101010102222111211211221221221212221112212222111221111111222111212112121212222111111111111111111", "positions_angstrom": [[2.609, 7.785, 8.446], [7.392, 6.875, 12.599], [5.663, 5.964, 8.663], [4.306, 8.141, 6.497], [8.296, 1.01, 6.334], [9.275, 8.604, 11.953], [4.915, 3.786, 13.615], [8.242, 5.737, 7.658], [5.286, 4.387, 8.596], [8.216, 3.213, 11.224], [10.488, 8.053, 6.611], [6.395, 3.799, 7.587], [0.579, 7.712, 15.104], [2.153, 3.563, 5.877], [5.141, 3.629, 9.988], [1.405, 9.942, 9.36], [0.598, 5.118, 11.949], [8.825, 5.439, 6.171], [1.289, 8.304, 9.226], [3.838, 4.085, 7.934], [4.981, 0.887, 10.436], [1.342, 6.227, 12.849], [0.274, 1.742, 6.167], [7.049, 2.12, 10.962], [5.999, -0.044, 14.82], [6.728, 1.001, 6.664], [0.624, 3.317, 6.412], [4.948, 9.159, 14.868], [7.819, 6.843, 9.946], [9.76, 0.293, 10.841], [6.477, 1.127, 8.292], [5.953, 0.07, 9.417], [8.622, 2.744, 12.747], [7.263, 9.834, 10.132], [4.817, 2.654, 12.374], [6.797, 8.0, 7.682], [0.442, 3.459, 9.568], [1.538, 8.068, 6.094], [9.853, 0.628, 8.362], [2.889, 5.972, 6.422], [6.051, 10.086, 6.24], [1.718, 7.336, 13.988], [1.077, 1.994, 9.882], [4.785, 4.361, 5.518], [4.647, 9.071, 16.519], [1.102, 4.664, 10.45], [9.681, 8.122, 15.76], [0.316, 0.586, 9.636], [9.567, 6.902, 5.873], [9.376, 3.303, 10.101], [8.45, 9.939, 11.29], [8.046, 6.06, 11.349], [9.976, 4.324, 5.842], [4.895, 9.647, 8.562], [7.15, 6.618, 8.475], [6.222, 2.207, 5.68], [1.515, 8.751, 13.069], [1.008, 7.782, 10.683], [7.487, 4.775, 5.408], [0.604, 3.731, 7.966], [3.409, 4.463, 6.4], [5.507, 8.925, 7.244], [6.265, 3.812, 5.967], [5.422, 2.366, 10.917], [3.562, 9.607, 14.263], [0.049, 7.833, 8.263], [5.382, 1.019, 17.336], [2.859, 7.511, 6.862], [7.38, 4.596, 11.214], [9.984, 9.557, 6.262], [7.694, -0.057, 12.602], [9.77, 0.587, 6.755], [8.673, 2.695, 20.518], [1.68, 7.946, 20.525], [6.924, 9.36, 21.003], [3.424, 0.3, 22.532], [0.021, 3.845, 18.904], [3.384, 0.139, 17.185], [1.662, 2.798, 18.208], [5.175, 1.447, 22.106], [10.349, 8.989, 18.906], [0.645, 3.732, 12.821], [3.429, 7.991, 22.483], [7.073, 0.043, 16.792], [6.114, 3.042, 14.425], [1.676, 5.224, 20.715], [6.926, 5.551, 22.527], [8.514, 8.084, 14.612], [6.925, 4.11, 21.002], [1.676, 2.696, 20.52], [1.57, 9.682, 17.188], [5.178, 2.693, 20.519], [3.425, 9.359, 21.006], [7.099, 6.55, 18.485], [8.675, 7.944, 20.521], [6.738, 5.076, 17.019], [-0.073, 5.55, 22.529], [5.174, -0.027, 20.717], [6.926, 0.301, 22.528], [8.08, 1.331, 15.419], [1.807, 2.6, 14.659], [1.862, 3.969, 16.54], [8.674, 1.448, 22.103], [3.427, 2.742, 22.477], [5.066, 3.94, 16.814], [1.678, 6.695, 22.107], [1.676, -0.026, 20.717], [-0.075, 0.302, 22.53], [3.427, 5.549, 22.528], [0.096, 1.421, 17.878], [2.464, 1.553, 16.216], [3.387, 3.942, 18.863], [-0.075, 9.361, 21.006], [3.426, 4.11, 21.001], [8.504, 8.034, 18.377], [9.462, 9.564, 16.573], [4.973, 2.719, 18.42], [3.303, 5.363, 16.333], [6.873, 3.699, 18.824], [3.537, 8.962, 18.818], [3.238, 1.414, 18.696], [5.176, 6.696, 22.103], [1.676, 1.447, 22.105], [-0.075, 7.992, 22.481], [5.392, 7.933, 18.221], [2.263, 6.523, 17.576], [8.367, 3.646, 16.705], [8.675, -0.029, 20.715], [1.71, 8.112, 18.437], [5.174, 7.944, 20.518], [7.026, 1.402, 13.796], [6.884, 9.273, 18.877], [5.176, 5.222, 20.713], [8.007, 1.003, 18.153], [6.923, 7.993, 22.478], [9.577, 5.713, 11.777], [6.926, 2.744, 22.479], [9.445, 7.025, 16.939], [-0.078, 2.743, 22.476], [-0.075, 4.111, 21.002], [8.676, 6.696, 22.106], [8.676, 5.223, 20.715], [4.953, 6.349, 17.174], [8.865, 2.704, 18.443], [8.937, 2.636, 15.683], [1.856, 1.028, 13.552], [8.36, 7.986, 13.096], [0.435, 8.434, 11.879], [2.297, -0.412, 13.552], [0.108, -0.148, 17.465], [2.944, 6.704, 14.843], [7.064, 8.419, 16.704], [5.795, 7.896, 14.36], [10.23, 2.712, 14.899], [9.943, 3.051, 13.444], [6.994, 5.996, 15.277], [5.284, 5.275, 13.226], [6.224, 6.326, 13.782], [7.088, 7.583, 15.344], [3.471, 3.778, 14.397]]}, "run_times": ["melt and quench of 2 cells with the learned potential PET-MAD, 64 runs (160 atoms): 2,552 to 5,423 s each on 4 vCPUs (AMD EPYC, Intel Xeon).", "r²SCAN relaxation, 127 runs (160 atoms): 100 to 763 s each on 16 vCPUs (AMD EPYC, Intel Xeon).", "HSE06 single point, 4 runs (160 atoms): 381 to 795 s each on 16 vCPUs (AMD EPYC, Intel Xeon)."]}